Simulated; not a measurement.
{"subject": "Diffusion of one Co adatom on Al(111) with Cr in a quarter of its top layer", "series": ["Adatoms on Al(111) with Cr in a quarter of its top layer, in which the adatom changes", "Co adatoms on Al(111), with a solute in a quarter of its top layer, in which the solute changes"], "substrate": "The cell has Al₆₀Cr₄ and one adatom, in 11.35 × 11.35 Å at 60°, and is 22.5 Å high. It was cut from the fcc crystal (a = 4.014 Å in PBEsol), with close-packed rows along x, and its lowest 32 atoms are held. The added element's arrangement is a chosen model, p(2×2), and wasn't compared with others, such as mixed, clustered or misfitted ones. In PBEsol the slab's moments of over 0.3 μB are all parallel. The clean slab was relaxed in each semilocal method, also from one random shake, which found nothing lower by over 0.02 eV. No other reconstruction was tried, whatever the real face does.", "method": {"PBEsol": "Plane-wave PAW in the DFT code, with a cutoff of 420 eV (the middle of a smooth one), 3 × 3 k-points centred on Γ, Gaussian smearing of 0.15 eV extrapolated to zero, and a dipole correction. Spin is collinear, with a free moment. Each site and saddle is converged to 0.03 eV/Å on DFT's own forces, and each saddle's DFT curvature along its path is negative or nearly zero, unless a doubt says otherwise. Forces had an SCF tolerance of 1e-6 eV an atom, which is looser than the default. Each energy had the default, and the program's search for lower electronic states. In a magnetic slab that search keeps the order of the slab's moments.", "r²SCAN+rVV10": "Converged in the same way at its own lattice constant (-0.6%), with a cutoff of 510 eV. PBEsol's points didn't give its barriers, so it had a search of its own, from those paths.", "RPBE": "Converged in the same way at its own lattice constant (+1.3%), with a cutoff of 420 eV. Its points began at PBEsol's, and it had no search of its own for other sites or paths.", "search": "The learned potential PET-OMat-S v1.0.0, corrected to this case's 31 PBEsol points, proposed the structures. From 9 unlike places it found 3 sites and traced 3 paths between sites, and 3 exchanges with one surface atom, of which DFT followed the lowest if it came within about 0.6 eV of the hops. Every energy here is DFT's, but which sites a saddle joins, and the stability of each point in other directions, rest on that corrected potential.", "left_out": "The energies have no zero-point or thermal part, and no spin–orbit coupling. The cell is neutral, and the surface has no defects but those named."}, "known_errors": ["No measurement on a strained, capped, alloyed or partly covered metal was compared. Against 87 measured barriers on flat faces, mostly of metals, r²SCAN+rVV10's median error is 26% (0.08 eV), more often too high than too low, which misses our mark of 20%. Between cases that share an adatom or a substrate and differ by over 0.1 eV, it has the right order in 169 of 186 pairs, with a mean error of 47% of the mean difference. The measurements have errors too, and those of different laboratories sometimes differ severalfold. On the 67 that all three have, the median errors are 25% in r²SCAN+rVV10, 26% in PBEsol and 19% in RPBE.", "Against 26 measured adsorption energies of metal atoms, nearly all on metals, r²SCAN+rVV10's median error is 26% (0.53 eV; always guessing the measured median gives 15%), and it binds too strongly in 21. That misses our mark of 10%.", "A harder search from other starts, begun on another potential, was made for 24 random cases of this sort. It changed none of 31 barriers by over 0.03 eV, and 2 more had a value in only one of the searches. Rearranged structures are only met by chance, and it met one over 0.1 eV below the usual search's lowest in 1 of those cases. In one its lowest site was 1.6 eV (20%) higher.", "In 15 random cases on flat metals, two more layers with a finer k-mesh and more vacuum changed barriers by a mean of 0.01 eV (2% of their mean size) and at most 0.03 eV, and adsorption energies by a mean of 0.04 eV (1% or less of their mean size) and at most 0.14 eV. In 1 case the larger cell gave no barrier. In one more the two cells' lowest sites were unlike structures, 2.8 eV apart.", "In 11 random cases on flat metals, a wider cell changed barriers by a mean of 0.01 eV (3% of their mean size) and at most 0.07 eV, and adsorption energies by a mean of 0.04 eV (1% of their mean size) and at most 0.11 eV. In one more the two cells' lowest sites were unlike structures, 1.1 eV apart."], "meanings": "An adsorption energy is from the clean slab and the free atom, and is negative where the atom binds. A barrier for hopping is the highest saddle on the lowest route that was found from the adatom's lowest site to a copy of it, less that site's energy. A structure counts as rearranged, and not as a site, if an atom of the slab has left its place, or if the adatom lies over 2 Å below where it would touch the slab from above (by covalent radii). In an exchange the adatom takes a surface atom's place, and that atom becomes the adatom. Its barrier also counts from the lowest site.", "doubts": ["Some of these results are doubtful; see the notes after them."], "energies_eV": {"barrier for hopping, in the easiest direction": {"PBEsol": 1.415, "RPBE": 0.804}, "barrier for exchange with a surface atom": {"PBEsol": 0.247, "r²SCAN+rVV10": 0.457, "RPBE": 0.305}, "adsorption energy": {"PBEsol": -5.231, "r²SCAN+rVV10": -3.162, "RPBE": -3.498}, "adsorption energy in the rearranged structure": {"PBEsol": -5.65}}, "not_found": ["r²SCAN+rVV10 has no barrier for hopping in the easiest direction, as it didn't converge on a saddle at the top of the path."], "agreement_between_methods": ["The barrier for hopping spans 0.611 eV among these 2 methods, or 55% of their mean size.", "The adsorption energy spans 2.069 eV among these 3 methods, or 52% of their mean size.", "Of the easiest hop and exchange, exchange is lower in PBEsol and RPBE.", "They agree on the sign of each energy that more than one of them gives."], "rates_per_second": {"about": "At 25, 100, 250 and 400 °C, for crossing one copy of that saddle from the site that its barrier counts from, by transition-state theory with no tunnelling or recrossing. Every method takes PBEsol's prefactors, which treat the adatom alone, on a held slab, as a quantum harmonic oscillator. The prefactors haven't been checked against measurements, and an error of 0.1 eV in a barrier changes a rate 49-fold at 25 °C and 5.6-fold at 400 °C.", "hopping, in the easiest direction": {"prefactor": "5.7e12, 5.6e12, 5.6e12, 5.5e12 (from vibrations of 5.0, 5.5 and 7.2 THz at the site, and 5.9 and 6.2 THz across the saddle)", "PBEsol": "6.9e-12, 4.4e-7, 1.3e-1, 1.4e2", "RPBE": "1.5e-1, 7.8e1, 1.0e5, 5.3e6", "fastest_over_slowest": "2.1e10, 1.8e8, 7.7e5, 3.8e4"}, "exchange with a surface atom": {"prefactor": "5.7e12, 5.6e12, 5.6e12, 5.5e12 (assumed to be that for hopping in the easiest direction, so these rates may be tenfold off or more)", "PBEsol": "3.8e8, 2.6e9, 2.3e10, 7.8e10", "r²SCAN+rVV10": "1.1e5, 3.8e6, 2.2e8, 2.1e9", "RPBE": "4.0e7, 4.3e8, 6.4e9, 2.9e10", "fastest_over_slowest": "3.5e3, 6.9e2, 1.1e2, 37"}}, "routes_in_PBEsol": {"barrier for hopping, in the easiest direction": "Routes of this height span the whole plane. On the corrected potential one of them has 3 moves, of 1.6, 2.6 and 2.6 Å, and advances by (5.7, 0.0) Å.", "barrier for exchange with a surface atom": "On the corrected potential the Al atom that is pushed out ends 3.0 Å from where the adatom was."}, "sites_and_saddles_in_PBEsol": {"lowest site": {"nearest_neighbours_A": "1 Cr at 2.15, 2 Al at 2.35, 1 Al at 2.39", "height_over_the_clean_slab's_outermost_atom_A": 0.43, "most_displaced_atom_of_the_slab": "Cr, by 1.03 Å, with its neighbours 1 Co at 2.15, 2 Al at 2.42, 2 Al at 2.46 Å", "adatom's_Bader_charge_e": -2.04, "adatom's_Hirshfeld_moment_muB_along_the_top_layer's": 0.07, "change_in_the_work_function_eV": 0.09, "atoms_around_the_adatom_A": "Co 0.00 0.00 0.00; Cr 0.00 -1.88 -1.04; Al 1.49 1.81 -0.21; Al -1.49 1.81 -0.21; Al 0.00 0.53 -2.33; Al 2.40 -0.91 -0.38; Al -2.40 -0.91 -0.38; Al -1.55 -1.74 -2.88; Al 1.55 -1.74 -2.88; Al -1.49 -3.68 -0.26; Al 1.49 -3.68 -0.26; Al 2.84 0.74 -2.76; Al -2.84 0.74 -2.76; Al 0.00 4.14 -0.45"}, "saddle of the hop": {"energy_over_the_lowest_site_eV": 1.415, "place": "0.2 Å from a bridge", "nearest_neighbours_A": "2 Al at 2.22, 1 Cr at 2.56, 1 Al at 2.64", "height_over_the_clean_slab's_outermost_atom_A": 1.31, "most_displaced_atom_of_the_slab": "Al, by 0.35 Å", "adatom's_Bader_charge_e": -1.44, "adatom's_Hirshfeld_moment_muB_along_the_top_layer's": 1.03, "change_in_the_work_function_eV": -0.07, "adatom's_rough_share_of_the_motion_along_the_path": 0.93, "atoms_around_the_adatom_A": "Co 0.00 0.00 0.00; Al 1.67 0.23 -1.44; Al -1.67 0.23 -1.44; Cr 0.00 -2.12 -1.44; Al 0.00 2.42 -1.07; Al 0.00 -0.59 -3.63; Al -2.90 -2.28 -1.31; Al 2.90 -2.28 -1.31"}, "saddle of the exchange": {"energy_over_the_lowest_site_eV": 0.247, "nearest_neighbours_A": "1 Cr at 2.13, 1 Al at 2.27, 1 Al at 2.31", "height_over_the_clean_slab's_outermost_atom_A": -0.43, "most_displaced_atom_of_the_slab": "Cr, by 1.38 Å, with its neighbours 1 Co at 2.13, 1 Al at 2.40, 1 Al at 2.42, 2 Al at 2.44 Å", "adatom's_Bader_charge_e": -2.22, "adatom's_Hirshfeld_moment_muB_along_the_top_layer's": 0.07, "change_in_the_work_function_eV": 0.04, "adatom's_rough_share_of_the_motion_along_the_path": 0.47, "atoms_around_the_adatom_A": "Co 0.00 0.00 0.00; Cr 1.65 1.35 -0.08; Al -1.04 -0.20 -2.00; Al -1.00 -1.99 0.59; Al -2.31 0.56 0.42; Al 1.94 -1.49 0.47; Al 1.86 -0.20 -1.94; Al -0.52 2.79 0.42; Al 0.47 2.29 -1.99; Al 0.47 -2.58 -1.84; Al -2.34 2.31 -1.93; Al 3.87 0.81 0.73; Al -2.37 -2.67 -1.90; Al -3.75 -1.83 0.41"}, "end of the exchange": {"nearest_neighbours_A": "1 Al at 2.28, 2 Al at 2.37, 1 Al at 2.43, 1 Al at 2.54, 1 Cr at 2.59, 2 Al at 2.67", "height_over_the_clean_slab's_outermost_atom_A": -0.56, "most_displaced_atom_of_the_slab": "Al, by 1.58 Å, with its neighbours 1 Co at 2.28, 1 Cr at 2.54 Å", "place": "in the place of the atom that it pushed out", "adatom's_Bader_charge_e": -2.54, "adatom's_Hirshfeld_moment_muB_along_the_top_layer's": -0.02, "change_in_the_work_function_eV": -0.04, "atoms_around_the_adatom_A": "Co 0.00 0.00 0.00; Al -1.09 -0.86 1.81; Al 1.06 -1.03 -1.85; Al -0.37 1.49 -1.81; Al 2.37 -0.18 0.55; Al -1.72 -0.97 -1.60; Cr 1.09 2.33 0.30; Al 0.86 -2.47 0.50; Al -1.67 2.01 0.56; Al 2.45 1.44 -1.77; Cr -1.92 -2.75 0.32; Al -3.38 -0.23 0.56; Al -0.44 -3.48 -1.76; Al -3.24 1.43 -1.76"}, "other site 1": {"energy_over_the_lowest_site_eV": 1.327, "place": "an fcc hollow (above no atom of the second layer)", "nearest_neighbours_A": "3 Al at 2.27", "height_over_the_clean_slab's_outermost_atom_A": 1.48, "most_displaced_atom_of_the_slab": "Al, by 0.07 Å", "adatom's_Bader_charge_e": -1.52, "adatom's_Hirshfeld_moment_muB_along_the_top_layer's": 0.89, "change_in_the_work_function_eV": -0.13, "atoms_around_the_adatom_A": "Co 0.00 0.00 0.00; Al -1.49 -0.86 -1.48; Al 0.00 1.72 -1.48; Al 1.49 -0.86 -1.48; Cr -2.85 1.65 -1.69; Cr 0.00 -3.30 -1.69; Cr 2.86 1.65 -1.69; Al -1.42 0.82 -3.79; Al 0.00 -1.64 -3.79; Al 1.43 0.82 -3.79"}}, "in_the_other_searches": {"r²SCAN+rVV10": {"lowest site": {"place": "an hcp hollow (above an atom of the second layer)", "nearest_neighbours_A": "3 Al at 2.35", "size_of_the_adatom's_moment_muB": 1.8}}}, "clean_surface": {"work_function_eV": {"PBEsol": 4.18, "r²SCAN+rVV10": 4.22, "RPBE": 4.02}, "top_layer's_d_band_centre_from_the_Fermi_level_eV": {"PBEsol": {"Cr": 0.24}}, "largest_Hirshfeld_moment_of_an_atom_muB": {"PBEsol": 2.78, "r²SCAN+rVV10": 3.46, "RPBE": 3.16}}, "free_atom": {"moment_muB": {"PBEsol": 3.0, "r²SCAN+rVV10": 3.0, "RPBE": 3.0}}, "notes_on_the_results": {"doubts": ["The search met a structure in which the atom has gone beneath the surface, or displaced or reacted with its atoms, and which is 0.42 eV lower in PBEsol and 1.17 eV lower in r²SCAN+rVV10. So any barriers are those of a metastable adatom. In PBEsol that structure is the exchange's end.", "At the lowest site one of the slab's atoms has moved by 1.0 Å, so the adatom is partly embedded or the surface has buckled under it.", "The methods give the adatom unlike spins at its lowest site, with 0.1 μB in PBEsol, 1.8 μB in r²SCAN+rVV10 and 0.1 μB in RPBE."]}, "run_times": ["r²SCAN+rVV10 relaxation of a bulk metal in the DFT code (1 atoms): 7 s on 8 vCPUs (AMD EPYC).", "r²SCAN+rVV10 relaxation of a clean slab (64 atoms): 192 s on 16 vCPUs (AMD EPYC).", "PBEsol relaxation of a bulk metal in the DFT code (1 atoms): 5 s on 8 vCPUs (AMD EPYC).", "PBEsol relaxation of a clean slab, 2 runs (64 atoms): 19 s each on one H100.", "search for sites and paths on the learned potential PET-OMat-S v1.0.0 (65 atoms): 94 s on 8 vCPUs (Intel Xeon).", "PBEsol single points that steer the search in the DFT code, 10 runs (65 atoms): 16 to 38 s each on one H100.", "search for sites and paths on the learned potential PET-OMat-S v1.0.0, corrected to the DFT points so far, 13 runs (65 atoms): 173 to 803 s each on 8 vCPUs (AMD EPYC, Intel Xeon).", "PBEsol points that settle a minimum, and its search for lower states, in the DFT code, 6 runs (65 atoms): 31 to 48 s each on one H100.", "PBEsol points that settle a saddle, and its search for lower states, in the DFT code, 2 runs (65 atoms): 34 to 35 s each on one H100.", "PBEsol single point of a clean slab, with the search for lower states, in the DFT code (64 atoms): 32 s on one H100.", "PBEsol states of a free atom in the DFT code (1 atoms): 26 s on 8 vCPUs (AMD EPYC).", "PBEsol single points for the adatom's vibrations in the DFT code, 2 runs (65 atoms): 24 to 25 s each on one H100.", "r²SCAN+rVV10 single point of a clean slab, with the search for lower states, in the DFT code (64 atoms): 27 s on one H100.", "r²SCAN+rVV10 states of a free atom in the DFT code (1 atoms): 152 s on 8 vCPUs (AMD EPYC).", "r²SCAN+rVV10 points that settle a minimum, and its search for lower states, in the DFT code, 4 runs (65 atoms): 37 to 100 s each on one H100.", "r²SCAN+rVV10 points that settle a saddle, and its search for lower states, in the DFT code, 11 runs (65 atoms): 47 to 439 s each on one H100.", "r²SCAN+rVV10 single points that steer the search in the DFT code, 5 runs (65 atoms): 18 to 32 s each on one H100.", "RPBE relaxation of a bulk metal in the DFT code (1 atoms): 6 s on 8 vCPUs (AMD EPYC).", "RPBE relaxation of a clean slab, 2 runs (64 atoms): 17 to 20 s each on one H100.", "RPBE single point of a clean slab, with the search for lower states, in the DFT code (64 atoms): 20 s on one H100.", "RPBE states of a free atom in the DFT code (1 atoms): 30 s on 8 vCPUs (AMD EPYC).", "RPBE points that settle a minimum, and its search for lower states, in the DFT code, 2 runs (65 atoms): 31 to 38 s each on one H100.", "RPBE points that settle a saddle, and its search for lower states, in the DFT code, 2 runs (65 atoms): 42 to 74 s each on one H100."]}